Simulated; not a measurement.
{"formula": "BaZnSbF", "space_group": "P4/nmm", "property": "Seebeck coefficient against doping and temperature", "of": {"carriers": "electrons"}, "method": {"name": "Boltzmann equation at a constant relaxation time, on r²SCAN's bands with spin–orbit coupling", "program": "The DFT code and BoltzTraP2 26.3.1", "known_error": "In our tests on six undoped semimetals at 300 K, it had the wrong sign in four, and missed the measured coefficients by 9 to 177 μV/K. In later tests with the DFT code on ScAs and WSi₂, whose bands overlap by over 1 eV, it had the right signs, and missed their small coefficients by up to 7 μV/K. In our tests on 18 doped crystals with gaps under 1 eV in r²SCAN, it missed 76 measured coefficients by 24 μV/K in the median, and nine in ten by under 100."}, "notes": ["BoltzTraP2 interpolated the bands from 459 k-points that symmetry leaves distinct, and misses further points near the edges by about 2 meV.", "Each mass is that of one parabolic band with as many electrons and the same conductivity or Seebeck coefficient. Those are of the electrons alone, and count the undoped crystal's own among them.", "While one sign of carrier conducts, the coefficient depends on how the relaxation time changes with energy, and not on its length. The second set of values has scattering in proportion to the density of states, which in doped crystals missed measurements by more, nearly always falling short, and sometimes had the wrong sign.", "Doping only moves the Fermi level in the static crystal's bands, which is crude at 10²¹ per cm³. Phonon drag and polarons are left out, and whether the crystal can be so doped or so heated isn't calculated."], "caution": "Some of these results are doubtful; see the notes after them.", "structure": {"origin_choice": 2, "cell": {"a": 4.445, "c": 9.798}, "sites": [["Ba", "2c", 0.25, 0.25, 0.351], ["Zn", "2a", 0.75, 0.25, 0], ["Sb", "2c", 0.25, 0.25, 0.8349], ["F", "2b", 0.75, 0.25, 0.5]], "relaxed_in": "r²SCAN", "starting_structure": "a measured one from the Crystallography Open Database"}, "values": {"net_doping_per_cm3": [1e+18, 1e+19, 1e+20, 1e+21], "seebeck_coefficient_microvolt_per_K": {"300 K": [-8, -13, -31, null], "600 K": [0, -2, -16, null], "900 K": [4, 2, -11, null]}, "seebeck_coefficient_with_scattering_by_density_of_states_microvolt_per_K": {"300 K": [-59, -64, -74, null], "600 K": [-91, -92, -91, null], "900 K": [-94, -94, -86, null]}, "seebeck_coefficient_by_axis_microvolt_per_K": {"a": {"300 K": [-8, -13, -31, null], "600 K": [0, -2, -16, null], "900 K": [4, 2, -11, null]}, "c": {"300 K": [3, 7, 40, null], "600 K": [17, 19, 37, null], "900 K": [33, 33, 40, null]}}, "conductivity_over_relaxation_time_1e18_per_ohm_m_s": {"300 K": [19, 19, 24, null], "600 K": [24, 24, 26, null], "900 K": [28, 28, 28, null]}, "conductivity_over_relaxation_time_by_axis_1e18_per_ohm_m_s": {"a": {"300 K": [28, 28, 35, null], "600 K": [36, 37, 38, null], "900 K": [42, 42, 42, null]}, "c": {"300 K": [0.22, 0.22, 0.18, null], "600 K": [0.18, 0.17, 0.16, null], "900 K": [0.16, 0.16, 0.14, null]}}, "undoped_seebeck_coefficient_microvolt_per_K": {"300 K": -7, "600 K": 0, "900 K": 4}, "undoped_seebeck_coefficient_with_scattering_by_density_of_states_microvolt_per_K": {"300 K": -59, "600 K": -91, "900 K": -94}, "undoped_seebeck_coefficient_by_axis_microvolt_per_K": {"a": {"300 K": -7, "600 K": 0, "900 K": 4}, "c": {"300 K": 3, "600 K": 17, "900 K": 33}}, "undoped_conductivity_over_relaxation_time_1e18_per_ohm_m_s": {"300 K": 19, "600 K": 24, "900 K": 28}, "undoped_conductivity_over_relaxation_time_by_axis_1e18_per_ohm_m_s": {"a": {"300 K": 28, "600 K": 36, "900 K": 42}, "c": {"300 K": 0.22, "600 K": 0.18, "900 K": 0.16}}, "undoped_carriers_of_each_sign_per_cm3": {"300 K": 4.2e+19, "600 K": 8.6e+19, "900 K": 1.3e+20}, "fermi_level_above_the_conduction_band_bottom_eV": {"300 K": [0.01, 0.01, 0.05, null], "600 K": [0.02, 0.02, 0.07, null], "900 K": [0.04, 0.05, 0.09, null]}, "conductivity_mass_in_electron_masses": {"300 K": [0.11, 0.11, 0.14, null], "600 K": [0.17, 0.17, 0.19, null], "900 K": [0.21, 0.21, 0.22, null]}, "seebeck_mass_in_electron_masses": {"300 K": [0.71, 0.69, 0.46, null], "600 K": [0.44, 0.44, 0.36, null], "900 K": [0.35, 0.35, 0.31, null]}, "highest_power_factor_over_relaxation_time_1e10_W_per_m_K2_s": {"300 K": 2.4, "600 K": 1.6, "900 K": 3.2}, "doping_at_that_power_factor_per_cm3": {"300 K": 8e+19, "600 K": 4e+20, "900 K": 6e+20}, "seebeck_coefficient_at_that_power_factor_microvolt_per_K": {"300 K": -33, "600 K": -21, "900 K": -26}, "gap_of_these_bands_eV": 0.0}, "ground_state": {"method": "r²SCAN", "program": "dft", "energy_above_hull_meV_per_atom": 0, "magnetic_order": "none"}, "notes_on_the_results": {"notes": ["The undoped crystal's own electrons and holes change the coefficient by 10 μV/K or more up to 10²⁰ per cm³ at 300 K, up to 10²⁰ at 600 K and up to 10²⁰ at 900 K, and the second set's often at heavier doping and lower temperature too. Those values, of which some even have their sign reversed, hang on the gap, and on giving electrons and holes the same relaxation time. r²SCAN can close a real gap.", "The bands have next to no gap or overlap, against an overlap of 0.05 eV without spin–orbit coupling. A narrow gap or an overlap can change much with the method, and these results with it.", "Within 0.3 eV of their bottom, the conduction bands have minima at a point near k = (0.05, 0.05, 0) (4 valleys). Here k is in the reciprocal axes of the conventional cell. Valleys with a barrier of under 15 meV between them count as one.", "If the real crystal has a gap, even HSE06 may leave it too narrow or closed, since the structure was relaxed without one, which can move the bonds that set it.", "The undoped values hang on the gap, and the coefficient above all on the assumption that electrons and holes have the same relaxation time. At 900 K the two sets disagree even in its sign, so the bands alone don't settle it.", "A null Seebeck coefficient at one doping is where the Fermi level would lie over 0.5 eV beyond the gap, which wasn't calculated.", "The values without an axis are for grains of all orientations side by side. It can conduct under 5% as well along c as it does at best, so the coefficient there is of little use, and a few carriers of the other sign can set it.", "The highest power factor is sought among the dopings of 10¹⁷ to 10²¹ per cm³ that give the coefficient the carriers' own sign, and leave the Fermi level within 0.5 eV of the gap. At 900 K it is still rising at one of those limits. At 300, 600 and 900 K its coefficient is under 100 μV/K in size, so the carriers' own conduction of heat would leave a poor thermoelectric.", "The remaining notes are on the crystal's structure and ground state.", "The ground state's bands, in r²SCAN, touch or overlap only slightly, and that functional can close a real gap."]}, "run_times": {"this_property": ["r²SCAN+SOC single point with band energies, 4 runs (8 atoms, 294 k-points): from 13 s (bands at 30 k-points) to 50 s (bands at 221 k-points) on 16 vCPUs (AMD EPYC), summing to 2.1 min.", "BoltzTraP2, band interpolation and Boltzmann transport (8 atoms, 4 bands, 459 irreducible k-points): 10 s on 4 vCPUs (AMD EPYC).", "BoltzTraP2, band interpolation and search for valleys (8 atoms, 4 bands, 459 irreducible k-points): 8 s on 4 vCPUs (AMD EPYC).", "Together these used 34 vCPU-minutes."]}}